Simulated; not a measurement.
{"formula": "CmSiBO5", "space_group": "P3_1", "property": "relaxed structure and formation energy", "method": {"name": "r²SCAN", "program": "dft", "known_error": "On compounds of Pa to Cm in our tests, with or without rVV10, it missed over 50 measured formation enthalpies by 0.07 to 0.08 eV per atom and 147 volumes by 2.2% on average."}, "notes": ["DFT took every step of the relaxation. No distortion of lower symmetry was looked for, except any that an order of spins or orbitals brings, so the crystal may be unstable against one.", "The values with spin–orbit coupling rest on a further run, with no atom moved and the spins started along c. All the others leave it out. With Pa to Cm we haven't tested the coupling's effect on the formation energy against measurement, and it can differ much between functionals and between programs.", "The hull is built from a list of measured and predicted phases of these elements, in the same method. Most of those were relaxed by a learned potential and then loosely by DFT, which in a few left the potential's cell as it was.", "In our tests the cohesive energies of Th to Cm missed by up to 1 eV per atom.", "The density takes Cm's mass number as 247.", "A label such as O1 counts that element's sites, in the structure's order.", "Nearly all the compounds of Cm from which the hull is built are copies of like elements' compounds, so a missing competing phase is likelier than usual.", "Curium has no stable isotope, so this crystal is radioactive.", "The gap in r²SCAN is typically 20 to 30% too narrow, by our tests.", "With spin–orbit coupling a gap in r²SCAN is usually too narrow, so it needn't be nearer the real one than the gap without.", "r²SCAN can choose the wrong magnetic order, or give one to a crystal that really has none."], "caution": "Some of these results are doubtful; see the notes after them.", "values": {"formation_energy_eV_per_atom": -3.145, "energy_above_hull_meV_per_atom": 0, "cohesive_energy_eV_per_atom": 6.75, "band_gap_eV": 4.36, "gap_is_direct": false, "least_direct_gap_eV": 4.4, "density_g_per_cm3": 6.87, "volume_Å3_per_atom": 11.06, "magnetic_order": "ferrimagnetic", "kind_of_order_is_decided_in_this_method": false, "net_moment_μB_per_formula_unit": 2.33, "formation_energy_with_spin_orbit_eV_per_atom": -3.133, "band_gap_with_spin_orbit_eV": 3.76, "dimensions_of_bonding": 3, "is_polar": true, "nearest_neighbours_Å": {"B–O": 1.44, "Si–O": 1.6, "Cm–O": 2.37}, "neighbours": {"Cm": "9 O at 2.37 to 2.74 Å", "Si": "4 O (2 at 1.60, 1 at 1.65 and 1 at 1.66 Å) [SiO₄ tetrahedron, angles 101 to 119°]", "B": "4 O (2 at 1.44, 1 at 1.50 and 1 at 1.51 Å)", "O1": "2 B at 1.44 Å (125° apart) and 1 Cm at 2.51 Å", "O2 and O4": "1 B at 1.50 to 1.51 Å, 1 Si at 1.65 to 1.66 Å (B–O–Si 124 to 125°) and 2 Cm at 2.52 to 2.74 Å", "O3 and O5": "1 Si at 1.60 Å and 2 Cm at 2.37 to 2.50 Å"}, "shortest_distances_of_other_pairs_Å": {"Cm–Si": 3.29}, "lowest_mixture_of_other_formulas": [{"formula": "Cm3Si2O7(BO3)", "space_group": "Pbca", "share_of_atoms": 0.5, "formation_energy_eV_per_atom": -3.313, "structure_is_by_analogy": true}, {"formula": "CmB3O6", "space_group": "Pnma", "share_of_atoms": 0.312, "formation_energy_eV_per_atom": -2.915, "structure_is_by_analogy": true}, {"formula": "SiO2", "space_group": "P3_221", "share_of_atoms": 0.188, "formation_energy_eV_per_atom": -3.021, "structure_is_from": "the Materials Project"}], "energy_above_that_mixture_meV_per_atom": -11}, "structure": {"cell": {"a": 6.807, "c": 6.616}, "sites": [["Cm", "3a", 0.0012, 0.4172, 0], ["Si", "3a", 0.0011, 0.4195, 0.4972], ["B", "3a", 0.1163, 0.1002, 0.3617], ["O", "3a", 0.0682, 0.0128, 0.5648], ["O", "3a", 0.139, 0.3321, 0.3482], ["O", "3a", 0.1476, 0.605, 0.6655], ["O", "3a", 0.3523, 0.1573, 0.3062], ["O", "3a", 0.5227, 0.3877, 0.6667]], "relaxed_in": "r²SCAN", "before_relaxation": {"source": "a guess, made by putting other elements into another crystal's structure, with its cell estimated from like compounds, by learned potentials and a fit to DFT's volumes", "space_group": "P3_1", "cell": {"a": 6.799, "c": 6.625}, "sites": [["Cm", "3a", 0.0006, 0.4118, 0], ["Si", "3a", 0.0022, 0.4188, 0.4991], ["B", "3a", 0.1177, 0.1009, 0.3667], ["O", "3a", 0.0681, 0.0144, 0.5703], ["O", "3a", 0.1404, 0.3314, 0.3515], ["O", "3a", 0.1527, 0.6084, 0.6632], ["O", "3a", 0.352, 0.153, 0.3141], ["O", "3a", 0.5308, 0.3905, 0.6697]]}}, "notes_on_the_results": {"notes": ["Through its 9 O, Cm shares edges with 4 Cm, 2 Si and 2 B, and corners with 4 Si and 2 B. Through its 4 O, Si shares edges with 2 Cm, and corners with 4 Cm and 2 B. Through its 4 O, B shares edges with 2 Cm, and corners with 2 Cm, 2 Si and 2 B (B–O–B 125°).", "The formation energy is relative to antiferromagnetic distorted double hcp Cm, diamond Si, α-rhombohedral B and O₂ molecules.", "Another structure of this formula, one built by analogy with a form of LaSiBO₅, in space group P3_121, lies 10 meV per atom above the crystal.", "The relaxed crystal is itself among the listed phases, one built by analogy with a form of CeSiBO₅.", "The magnetic order is undecided, since the lowest states are too close to rank with confidence.", "The band gap runs from the top of the valence bands at M in the majority spin to the bottom of the conduction bands at A in the other. The least direct gap within one spin lies at M."]}, "run_times": {"relaxation_and_ground_state": ["r²SCAN single point, 13 runs (spin-polarised): from 17 s to 65 s (both of those: 48 atoms, 32 k-points, light settings) on 16 vCPUs, summing to 9.2 min.", "r²SCAN relaxation (24 atoms, 4×4×4 k-mesh, spin-polarised, 7 steps): 2.4 min on 16 vCPUs (Intel Xeon).", "r²SCAN single point with band energies, 3 runs (24 atoms, spin-polarised): from 37 s (3×3×3 k-mesh, bands at 18 k-points) to 4.0 min (150 k-points, bands at 126 k-points) on 16 vCPUs (Intel Xeon), summing to 7.3 min.", "r²SCAN+SOC single point with band energies, 2 runs (24 atoms, 3×3×3 k-mesh): 2.8 min (bands at 18 k-points) and 52 min (with a search for the band edges over many further k-points) on 16 vCPUs (Intel Xeon).", "Together these used 20 vCPU-hours."]}}